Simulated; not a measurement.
{"property": "core-level binding energies and their shifts (XPS)", "surface": "bare α-Al₂O₃(0001)", "species": "Hacac (acetylacetone (enol)), after a reaction on the surface. It is split into C5H7O2 (bonded to the surface's Al) and H (bonded to the surface's O). Within the adsorbate 1 O–H bond opened.", "structure_from": "r²SCAN+rVV10 in our DFT code relaxed it, after a search with a learned potential. That search was for the whole adsorbate and met this product on the way, so other products may lie lower, and the barrier to it wasn't calculated. In that functional it lies at -3.13 eV from the clean slab and the free adsorbate.", "series": ["Core levels of the products of the adsorption of Hacac on bare oxides, changing the oxide", "Core levels of the products of the adsorption of Hacac on bare Al₂O₃, changing its form and face", "Core levels of the products of the adsorption of Hacac on α-Al₂O₃(0001), changing how the surface is ended"], "slab": "The slab was cut from the bulk crystal, with 4 Al–O₃–Al layers, of which the lowest is held. Its back is bare and relaxed. Here its cell has 56 Al, 86 O, 5 C and 8 H in all, on 1.37 nm², which makes 0.73 of the added species per nm².", "definition": "A binding energy is the energy that takes one electron out of that atom's core shell, with the other electrons relaxed and the nuclei held, as in the main line of an X-ray photoelectron spectrum (XPS). It counts from the clean face's vacuum level, with the substrate's own lines held where they are on the clean face, as spectra are aligned in practice. A measured spectrum counts from the sample's Fermi level, and so lies several eV lower, so it's the distances between the lines here, the substrate's included, that compare with one. A shift is this line less the other, so that a positive one is a higher binding energy. Its initial-state part is the change in the depth of the shell's Kohn–Sham level without a hole, and its final-state part is the rest, which is negative where the hole is better screened. Satellites, multiplets and vibrations are left out.", "method": "Plane-wave PAW DFT in VASP 6.6.1, in r²SCAN, HSE06 and PBEsol, all on that one structure, with a cutoff of 450 eV, real-space projectors, Gaussian smearing of 0.05 eV, the Γ point, and the Coulomb kernel cut off across the vacuum. The PAW files are Al_GW, O, C and H. Each energy is the difference of two self-consistent total energies, with and without the hole (ΔSCF). The hole is spherical and has no spin, and the rest of the core is frozen. The runs have no spin. The electron leaves the slab. Our own classical correction turns the thin slab, with a hole in every cell, into a thick solid with one hole. It treats the hole as a charge in a layered dielectric (after Komsa and Pasquarello, Phys. Rev. Lett. 110, 095505, 2013), whose permittivity is the slab's own answer to a field in r²SCAN. With a hole the bands' fillings are held, with few or no empty bands, so VASP's warnings of too few bands and of their order are expected. The energy is minimised until a step gains under 3 meV, or for at most 16 steps (twice, if those still gain over 30), in PBEsol from the ground state's orbitals, and then in each other functional from the last one's. That aims at the state which grows out of the ground state, though where the hole pulls an empty level down, electrons can drift into it. Charges are Bader's, from critic2, and count the hole's own. They're only a rough guide to a shift, since a hole makes its atom's basin swell, and the border between two atoms of one element moves easily. So a species' gain of Bader electrons overstates what the hole draws from the slab, most of all where its atom is bonded to the surface. A bond here is a distance within about 0.4 Å of the sum of two covalent radii.", "scale": "The calculation gives only differences, so each functional is made to match one measured line of each element, which no shift depends on: O 1s at 539.9 eV in H2O gas (as given by Ozaki et al., 2016); C 1s at 290.84 eV in CH4 gas (as given by Wang and Chong, 2025); Al 2p3/2 at 72.7 eV from the Fermi level in aluminium (as given by Preobrajenski et al., 2021), with HSE06 made to match r²SCAN on AlCl3 gas instead. ", "known_errors": "Our lab check was on OH, water and small molecules on oxides, half of them on TiO₂. r²SCAN missed 14 measured shifts between two lines of one element in one sample by 0.30 eV on average, or 11% of their mean size (HSE06 by 0.31 eV and PBEsol by 0.29 eV), and by 1.1 at most, and had the right sign in 14 of the 14 of 0.2 eV or more. It missed 4 distances between lines of unlike elements by 0.34 eV on average, or 0.16% (HSE06 by 0.26 eV and PBEsol by 0.53 eV), and by 0.5 at most. That met our own marks. The scale of Al is set in a metallic crystal, and carries over to other materials less well. On such scales r²SCAN's binding energies of gases were off from measurements by -0.1 to +0.1 eV for Sn, -1.2 to -0.3 eV for Ti, -1.1 to -0.3 eV for Cr, +0.3 to +0.4 eV for Fe and +0.2 to +0.9 eV for Co (at most 0.3%), and no other element was tested. A distance between such a line and another element's has that error too, and shifts between like compounds should be surer. On the molecules by which we chose the PAW files, r²SCAN's shifts differed on average from those of all-electron PySCF, whose whole core relaxes, by 0.03 eV for O (2%; 8 molecules; 0.05 eV in the final-state part alone), 0.05 eV for C (1%; 10 molecules; 0.03 eV in the final-state part alone) and 0.15 eV for Al (6%; 6 molecules; 0.09 eV in the final-state part alone). In tests on a few insulators and semiconductors, a line moved by 0.03 eV on average and 0.16 at most with the holes twice as far apart, at the same coverage (21 holes, in PBEsol); by 0.03 eV on average and 0.10 at most with a thicker slab (9 holes, in PBEsol); by 0.01 eV on average and 0.08 at most with a finer k-mesh (15 holes, in PBEsol); by 0.03 eV on average and 0.13 at most with a cutoff of 600 eV and exact projectors (9 holes, in r²SCAN). Between our thin slabs of one compound, the distance of the substrate's own lines from each other varies by up to about 0.4 eV (0.7 in SrTiO₃). No shift of a surface species from a free molecule was checked against measurements, and such a one also has the error of the face's vacuum level. The lines are for this coverage, and include the field of the species in the other cells. In three PBEsol tests outside metals, a quarter of the coverage moved a line by 0.14 to 0.37 eV, or 14 to 27% of the species' change to the vacuum level. A line also depends on its structure: bonds 0.02 Å shorter moved one molecule's Hf 4f by 0.22 eV.", "substrate": {"about": "Its own lines are of a hole on one atom near the clean slab's middle, which is only 3 Å under its outermost atoms, moved by their initial-state shifts to the mean of that element's atoms there.", "binding_energy_eV": {"Al 2p3/2": {"r²SCAN": 78.69, "HSE06": 78.57, "PBEsol": 78.47}, "O 1s": {"r²SCAN": 535.34, "HSE06": 535.24, "PBEsol": 535.46}}, "electronic_permittivity_in_the_slab's_middle_in_r²SCAN": 3.2, "change_of_the_vacuum_level_from_the_clean_face's_in_r²SCAN_eV": -0.43}, "lines": [{"line": "O 1s", "atom": "O1", "which_is": "O in C5H7O2, bonded to C, and to Al of the surface", "atoms_like_it_with_itself": 2, "bond_lengths_ang": {"C": [1.28], "surface Al": [1.88]}, "hydrogen_bonds": ["accepted from O, 2.04 Å from the H"], "height_over_the_clean_face's_outermost_heavy_atom_ang": 2.0, "binding_energy_eV": {"r²SCAN": 537.42, "HSE06": 537.37, "PBEsol": 537.48}, "shifts": [{"from": "the substrate's own line", "eV": {"r²SCAN": 2.08, "HSE06": 2.14, "PBEsol": 2.02}, "initial-state_part_in_r²SCAN_eV": 1.93, "final-state_part_in_r²SCAN_eV": 0.15}, {"from": "free Hacac's O bonded to C", "eV": {"r²SCAN": 0.21, "HSE06": 0.19, "PBEsol": 0.16}, "initial-state_part_in_r²SCAN_eV": 1.15, "final-state_part_in_r²SCAN_eV": -0.94}], "in_r²SCAN": {"bader_charge_without_and_with_the_hole_e": [-1.33, -0.78], "species'_gain_of_bader_electrons_with_the_hole": 0.14, "correction_for_the_hole's_images_already_included_eV": 2.51}}, {"line": "C 1s", "atom": "C2", "which_is": "C in C5H7O2, bonded to O and 2 C", "atoms_like_it_with_itself": 2, "bond_lengths_ang": {"O": [1.28], "C": [1.41, 1.49]}, "height_over_the_clean_face's_outermost_heavy_atom_ang": 2.7, "rerun": "So r²SCAN and HSE06 were run again from r²SCAN's own ground state, which stops sooner, with less of that transfer, and those are the values here. Where a transfer is real, the first value may be the better one. PBEsol's correction for the images takes the new dipole too. At first r²SCAN gave 292.38 eV.", "doubt": "Its energy was slow to settle, probably as electrons drifted into a level that the hole pulls down. So every functional's value may include some or all of that transfer, and a measured line may be split, or lie higher. ", "binding_energy_eV": {"r²SCAN": 292.53, "HSE06": 292.77, "PBEsol": 292.42}, "shifts": [{"from": "free Hacac's C bonded to O and 2 C (the mean of 2 such atoms, at 292.87 eV in r²SCAN)", "eV": {"r²SCAN": -0.34, "HSE06": -0.28, "PBEsol": -0.43}, "initial-state_part_in_r²SCAN_eV": 0.9, "final-state_part_in_r²SCAN_eV": -1.24}], "in_r²SCAN": {"bader_charge_without_and_with_the_hole_e": [0.7, -0.36], "species'_gain_of_bader_electrons_with_the_hole": 0.24, "range_of_the_like_atoms'_initial-state_shifts_from_this_one_eV": [0.0, 0.1], "correction_for_the_hole's_images_already_included_eV": 2.52}}, {"line": "C 1s", "atom": "C3", "which_is": "C in C5H7O2, bonded to 3 H and C", "atoms_like_it_with_itself": 2, "bond_lengths_ang": {"H": [1.09, 1.09, 1.1], "C": [1.49]}, "height_over_the_clean_face's_outermost_heavy_atom_ang": 3.0, "binding_energy_eV": {"r²SCAN": 290.36, "HSE06": 290.4, "PBEsol": 290.32}, "shifts": [{"from": "free Hacac's C bonded to 3 H and C (the mean of 2 such atoms, at 291.05 eV in r²SCAN, which lie from 290.88 to 291.21)", "eV": {"r²SCAN": -0.68, "HSE06": -0.69, "PBEsol": -0.72}, "initial-state_part_in_r²SCAN_eV": 0.27, "final-state_part_in_r²SCAN_eV": -0.95}], "in_r²SCAN": {"bader_charge_without_and_with_the_hole_e": [-0.04, -1.14], "species'_gain_of_bader_electrons_with_the_hole": 0.09, "correction_for_the_hole's_images_already_included_eV": 2.61}}, {"line": "C 1s", "atom": "C4", "which_is": "C in C5H7O2, bonded to H and 2 C", "atoms_like_it_with_itself": 1, "bond_lengths_ang": {"H": [1.08], "C": [1.4, 1.41]}, "height_over_the_clean_face's_outermost_heavy_atom_ang": 3.1, "binding_energy_eV": {"r²SCAN": 289.82, "HSE06": 289.84, "PBEsol": 289.89}, "shifts": [{"from": "free Hacac's C bonded to H and 2 C", "eV": {"r²SCAN": -0.32, "HSE06": -0.32, "PBEsol": -0.35}, "initial-state_part_in_r²SCAN_eV": 0.67, "final-state_part_in_r²SCAN_eV": -0.99}], "in_r²SCAN": {"bader_charge_without_and_with_the_hole_e": [0.12, -1.22], "species'_gain_of_bader_electrons_with_the_hole": 0.12, "correction_for_the_hole's_images_already_included_eV": 2.58}}, {"line": "Al 2p3/2", "atom": "Al5", "which_is": "surface Al bonded to 3 O, and to O of the species", "atoms_like_it_with_itself": 1, "bond_lengths_ang": {"O": [1.73, 1.73, 1.73], "species O": [1.88]}, "height_over_the_clean_face's_outermost_heavy_atom_ang": 0.4, "binding_energy_eV": {"r²SCAN": 78.6, "HSE06": 78.54, "PBEsol": 78.48}, "shifts": [{"from": "the substrate's own line", "eV": {"r²SCAN": -0.09, "HSE06": -0.03, "PBEsol": 0.01}, "initial-state_part_in_r²SCAN_eV": -0.42, "final-state_part_in_r²SCAN_eV": 0.33}], "in_r²SCAN": {"bader_charge_without_and_with_the_hole_e": [2.48, 2.95], "correction_for_the_hole's_images_already_included_eV": 2.27}}, {"line": "Al 2p3/2", "atom": "Al6", "which_is": "surface Al bonded to 3 O, and to O of the species", "atoms_like_it_with_itself": 1, "bond_lengths_ang": {"O": [1.71, 1.71, 1.83], "species O": [1.81]}, "height_over_the_clean_face's_outermost_heavy_atom_ang": 0.5, "binding_energy_eV": {"r²SCAN": 79.18, "HSE06": 79.12, "PBEsol": 79.05}, "shifts": [{"from": "the substrate's own line", "eV": {"r²SCAN": 0.49, "HSE06": 0.55, "PBEsol": 0.57}, "initial-state_part_in_r²SCAN_eV": 0.11, "final-state_part_in_r²SCAN_eV": 0.38}], "in_r²SCAN": {"bader_charge_without_and_with_the_hole_e": [2.49, 2.98], "correction_for_the_hole's_images_already_included_eV": 2.28}}, {"line": "O 1s", "atom": "O7", "which_is": "surface O bonded to H and 3 Al", "atoms_like_it_with_itself": 1, "bond_lengths_ang": {"H": [0.98], "Al": [1.83, 1.88, 2.01]}, "hydrogen_bonds": ["donated to O, 2.04 Å from the H"], "height_over_the_clean_face's_outermost_heavy_atom_ang": -0.1, "binding_energy_eV": {"r²SCAN": 537.95, "HSE06": 537.88, "PBEsol": 537.93}, "shifts": [{"from": "the substrate's own line", "eV": {"r²SCAN": 2.61, "HSE06": 2.64, "PBEsol": 2.47}, "initial-state_part_in_r²SCAN_eV": 1.87, "final-state_part_in_r²SCAN_eV": 0.74}], "in_r²SCAN": {"bader_charge_without_and_with_the_hole_e": [-1.54, -0.95], "correction_for_the_hole's_images_already_included_eV": 2.24}}], "agreement_of_the_functionals": {"shifts_whose_sign_they_agree_on": 7, "shifts_whose_sign_they_disagree_on": 0, "other_shifts_within_0.1_eV_of_zero_in_one_or_more": 1, "their_mean_span": "0.09 eV, or 11% of the shifts' mean size"}, "clean_face's_top_atoms'_binding_energies_in_r²SCAN_eV": ["Al bonded to 3 O, 0.0 Å deep: 79.04", "O bonded to 3 Al, 0.1 Å deep: 535.48", "Al bonded to 6 O, 1.0 Å deep: 78.19", "Al bonded to 6 O, 1.3 Å deep: 78.65"], "structure": {"about": "In Å, with z along the outward normal. The atoms with lines are numbered, and the rest of the species and the slab's nearest atoms follow.", "cell_ang": [[12.576, 0.0, 0.0], [-6.288, 10.891, 0.0], [0.0, 0.0, 21.0]], "atoms": ["O1 0.00 0.00 0.00", "C2 0.83 -0.67 0.72", "C3 4.32 0.86 1.06", "C4 2.09 -0.22 1.14", "Al5 -0.78 -0.59 -1.61", "Al6 2.81 2.50 -1.51", "O7 1.46 1.42 -2.12", "C 2.86 0.89 0.78", "O 2.42 1.93 0.16", "C 0.43 -2.08 1.03", "H 4.60 0.11 1.79", "H 4.67 1.85 1.37", "H 4.82 0.63 0.11", "H 2.63 -0.95 1.73", "H 0.52 -2.65 0.10", "H 1.06 -2.54 1.79", "H -0.62 -2.11 1.33", "H 0.91 1.26 -1.33", "O 4.29 1.89 -2.12", "O 2.49 4.08 -2.10", "O 0.72 -1.21 -2.21", "O -1.06 1.00 -2.22", "O -2.06 -1.65 -2.08", "Al 1.86 -0.16 -3.07", "Al 0.02 1.96 -3.40", "O -0.20 -3.64 -2.09", "O -0.15 3.40 -2.14", "O 5.94 -0.14 -2.09", "O 0.49 0.38 -4.32", "O 2.96 0.85 -4.26", "O 3.35 -0.52 -2.11", "O 1.24 3.09 -4.28", "O 2.36 -3.25 -2.12", "Al 5.42 2.99 -2.97", "Al -2.61 1.42 -2.99", "O 5.05 4.50 -2.09", "Al 0.99 4.52 -2.97", "Al -1.72 -3.19 -2.94", "O -3.73 0.33 -2.10", "O -2.36 -0.01 -4.29", "O -0.62 -2.28 -4.28"]}, "run_times": ["the ground state of a slab in VASP, in PBEsol and then r²SCAN and then HSE06, with its answer to a field (155 atoms): 1,113 s on 16 vCPUs (Intel Xeon).", "a core hole of a slab in VASP, in PBEsol and then r²SCAN and then HSE06, 7 runs (155 atoms): 686 to 1,217 s each on 16 vCPUs (AMD EPYC, Intel Xeon).", "a core hole of a slab in VASP, in r²SCAN and then HSE06 (155 atoms): 2,053 s on 16 vCPUs (Intel Xeon)."]}